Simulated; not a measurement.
{"formula": "C16H10CdCl2N10S2", "space_group": "P-1", "property": "Bader charges", "method": {"name": "r²SCAN+rVV10, with Bader's analysis of the density", "program": "our DFT code", "known_error": "In our tests on over 100 crystals, our DFT code's and VASP's mean charges of an element differed by 0.01 e in the median, and by about 0.3 e at most, in perchlorates, where our DFT code's match a calculation with all the electrons."}, "notes": ["Sites are numbered by element in the order of the structure's list, and are given only where an element's atoms differ by 0.05 e or more.", "A Bader charge is not an oxidation state: in a salt it's usually smaller, and in an alloy it also counts how the atoms share the space.", "Our own script averages the atoms' charges, and gives any maximum of the density on a bond between two like atoms of a non-metal or metalloid to those atoms.", "The remaining notes are on the crystal's structure and ground state.", "The gap in r²SCAN+rVV10 is typically 20 to 30% too narrow, by our tests."], "structure": {"cell": {"a": 5.709, "b": 7.663, "c": 12.187, "alpha": 107.05, "beta": 90.59, "gamma": 90.99}, "sites": [["Cd", "1a", 0, 0, 0], ["C", "2i", 0.0069, 0.1286, 0.2823], ["C", "2i", 0.0314, 0.394, 0.7127], ["C", "2i", 0.0689, 0.7914, 0.5085], ["C", "2i", 0.1655, 0.7196, 0.3127], ["C", "2i", 0.1673, 0.4044, 0.6207], ["C", "2i", 0.2198, 0.8158, 0.4258], ["C", "2i", 0.2993, 0.0348, 0.7726], ["C", "2i", 0.4993, 0.7625, 0.957], ["N", "2i", 0.1056, 0.9682, 0.8119], ["N", "2i", 0.1156, 0.8811, 0.626], ["N", "2i", 0.1226, 0.3149, 0.5122], ["N", "2i", 0.3125, 0.9855, 0.6601], ["N", "2i", 0.3229, 0.1848, 0.0708], ["H", "2i", 0.0789, 0.4727, 0.7996], ["H", "2i", 0.1696, 0.204, 0.287], ["H", "2i", 0.2774, 0.7309, 0.2438], ["H", "2i", 0.3736, 0.9035, 0.4479], ["H", "2i", 0.4309, 0.1201, 0.8283], ["S", "2i", 0.2532, 0.6905, 0.9972], ["Cl", "2i", 0.414, 0.547, 0.6488]], "relaxed_in": "r²SCAN+rVV10", "starting_structure": "a measured one from the Crystallography Open Database"}, "values": {"mean_charges_e": {"Cd": 1.28, "C": 0.55, "N": -1.13, "H": 0.13, "S": 0.15, "Cl": -0.22}, "charges_of_unlike_sites_e": {"C1": 1.09, "C2": 0.02, "C3": 0.96, "C4": -0.01, "C5": 0.71, "C6": 0.03, "C7": 1.08, "C8": 0.55, "N1": -1.3, "N2": -0.93, "N3": -1.29, "N4": -0.73, "N5": -1.41, "H1": 0.12, "H2": 0.18, "H3": 0.09, "H4": 0.13, "H5": 0.14}, "mean_basin_volumes_Å3": {"Cd": 15.6, "C": 9.6, "N": 15.3, "H": 6.1, "S": 31.7, "Cl": 28.8}}, "ground_state": {"method": "r²SCAN+rVV10", "program": "our DFT code", "energy_above_hull_meV_per_atom": 308, "magnetic_order": "none"}, "notes_on_the_results": {"notes": ["The remaining notes are on the crystal's structure and ground state.", "Its volume ends 5% smaller than in the measured structure from which it began. The calculation leaves out thermal and zero-point expansion."]}, "run_times": {"this_property": ["Our DFT code, r²SCAN+rVV10 single point with Bader charges (41 atoms, 90 k-points): 29 s on 16 vCPUs (AMD EPYC)."]}}